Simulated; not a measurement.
{"formula": "BaSr(CO3)2", "space_group": "C2/c", "property": "dielectric response", "method": {"name": "r²SCAN perturbation theory, at 0 K", "program": "dft", "known_error": "In our tests against measurements, in r²SCAN, electronic permittivities of main-group and closed-shell compounds were typically 4% too high (65 crystals), and static ones under 20 were 4% off (85, mostly measured at room temperature)."}, "notes": ["The indices and the reflectance, at normal incidence, hold well below the gap and above the vibrations, and the polarisability is by Clausius and Mossotti's relation. A single permittivity is a mean over directions, and the single index and the reflectance follow from the mean electronic permittivity. The principal indices are listed lowest first, and the birefringence is their spread.", "Tensors have x along a and y in the plane of a and b, and a Born tensor is that of the atom at its site's listed position, with a row for each direction of the field. An element's sites are numbered in the structure's order.", "The listed frequencies are harmonic, at Γ and transverse, with each degenerate set given once. Stability away from Γ wasn't calculated.", "The remaining notes are on the crystal's structure and ground state.", "The gap in r²SCAN is typically 20 to 30% too narrow, by our tests."], "values": {"static_permittivity": 7.41, "electronic_permittivity": 2.64, "ionic_permittivity": 4.77, "refractive_index": 1.62, "principal_refractive_indices": [1.518, 1.667, 1.681], "birefringence": 0.163, "reflectance_below_the_gap": 0.056, "electronic_polarisability_Å3_per_formula_unit": 12.3, "static_permittivity_tensor": [[7.51, 0, 0.79], [0, 7.52, 0], [0.79, 0, 7.19]], "electronic_permittivity_tensor": [[2.52, 0, 0.26], [0, 2.78, 0], [0.26, 0, 2.61]], "born_charges_e": [{"site": "Ba", "mean": 2.61, "tensor": [[2.55, 0, 0.1], [0, 2.61, 0], [0.17, 0, 2.65]]}, {"site": "Sr", "mean": 2.57, "tensor": [[2.51, 0, 0.02], [0, 2.61, 0], [-0.04, 0, 2.57]]}, {"site": "C", "mean": 2.14, "tensor": [[1.48, -0.34, 1.48], [-0.45, 2.97, 0.34], [1.41, 0.23, 1.97]]}, {"site": "O1", "mean": -1.61, "tensor": [[-1.51, -0.01, -0.83], [0, -1.31, 0.04], [-0.79, 0.05, -2.01]]}, {"site": "O2", "mean": -1.57, "tensor": [[-1.34, 0.6, -0.35], [0.62, -2.17, 0.16], [-0.38, 0.24, -1.2]]}, {"site": "O3", "mean": -1.55, "tensor": [[-1.17, -0.26, -0.36], [-0.22, -2.11, -0.37], [-0.3, -0.35, -1.38]]}], "infrared_active_frequencies_cm-1": [94, 96, 97, 119, 127, 156, 157, 168, 180, 185, 198, 208, 222, 228, 281, 684, 692, 700, 710, 863, 864, 1084, 1086, 1399, 1419, 1452, 1475], "permittivity_that_each_adds": [0.19, 0.12, 0.02, 0.34, 0.4, 0.08, 0.52, 0.99, 0.39, 0.4, 0.3, 0.07, 0.23, 0.37, 0.01, 0.0, 0.0, 0.0, 0.0, 0.01, 0.0, 0.0, 0.0, 0.17, 0.11, 0.01, 0.03], "other_optical_frequencies_cm-1": [72, 83, 93, 101, 107, 126, 142, 147, 160, 160, 165, 185, 193, 201, 219, 227, 234, 281, 686, 688, 702, 706, 863, 865, 1084, 1087, 1444, 1445, 1459, 1461], "highest_polar_longitudinal_frequency_cm-1": 1548}, "structure": {"cell": {"a": 8.672, "b": 10.243, "c": 7.024, "beta": 111.14}, "sites": [["Ba", "4e", 0, 0.1452, 0.25], ["Sr", "4e", 0, 0.5985, 0.25], ["C", "8f", 0.2475, 0.3802, 0.28], ["O", "8f", 0.1074, 0.3809, 0.1302], ["O", "8f", 0.1711, 0.2266, 0.6656], ["O", "8f", 0.1997, 0.0135, 0.6187]], "relaxed_in": "r²SCAN", "starting_structure": "a calculated one from the Alexandria database"}, "ground_state": {"method": "r²SCAN", "program": "dft", "energy_above_hull_meV_per_atom": 15, "magnetic_order": "none"}, "notes_on_the_results": {"notes": ["Of the 4.77 that the ions add to the mean permittivity, 0.99 comes from the vibration at 168 cm⁻¹ (kinetic energy 65% O, 13% Sr, 11% Ba and 10% C), 0.52 from that at 157 cm⁻¹ (74% O and 21% Sr) and 0.40 from that at 127 cm⁻¹ (69% O and 24% Ba). The lowest vibration that adds 0.1 or more is at 94 cm⁻¹ (90% O), and adds 0.19. The polar vibrations' mean frequency, weighted by what each adds and taken over inverse squares, is 159 cm⁻¹.", "The lowest optical vibration's kinetic energy is 68% Ba and 20% Sr, and the highest one's 72% C and 28% O.", "The structure's symmetry forbids piezoelectricity."]}, "run_times": {"this_property": ["r²SCAN DFPT Γ-point phonons, permittivity and Born charges with their ground state (20 atoms, 36 k-points, further k-points of its own for the field's response): 41 s on 16 vCPUs (Intel Xeon)."]}}